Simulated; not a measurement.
{"formula": "BaRh2SnP", "space_group": "I4mm", "property": "electric field gradients and quadrupole couplings", "method": {"name": "r²SCAN", "program": "dft", "known_error": "In our tests on 74 crystals, 83 quadrupole couplings of various elements lay typically 10% from the measured ones, and within 25% four times in five, though small ones can be far off."}, "notes": ["The gradients are for atoms at rest. Vzz is the tensor's principal value of largest size. A coupling is the size of eQVzz/h, for the isotope's tabulated quadrupole moment Q (Stone, IAEA, INDC(NDS)-0833, 2021).", "Spin–orbit coupling is left out, which can move the gradients at and beside Sn. In our tests it moved some heavy elements' by next to nothing, and Bi's in Bi₂Se₃ by over half."], "caution": "Some of these results are doubtful; see the notes after them.", "structure": {"cell": {"a": 4.067, "c": 13.712}, "sites": [["Ba", "2a", 0, 0, 0], ["Rh", "4b", 0, 0.5, 0.2134], ["Sn", "2a", 0, 0, 0.3365], ["P", "2a", 0, 0, 0.6356]], "relaxed_in": "r²SCAN", "starting_structure": "a calculated one from the Open Quantum Materials Database"}, "values": {"sites": {"Ba": {"Vzz_1e21_V_per_m2": -8.45, "asymmetry": 0.0, "Vzz_axis": "along c", "isotope": "137Ba", "quadrupole_coupling_size_MHz": 48.2, "highest_NQR_line_MHz": 24.1}, "Rh": {"Vzz_1e21_V_per_m2": 3.16, "asymmetry": 0.42}, "Sn": {"Vzz_1e21_V_per_m2": -9.59, "asymmetry": 0.0}, "P": {"Vzz_1e21_V_per_m2": -1.13, "asymmetry": 0.0}}}, "ground_state": {"method": "r²SCAN", "program": "dft", "energy_above_hull_meV_per_atom": 0, "magnetic_order": "none"}, "notes_on_the_results": {"notes": ["At Rh, Sn and P, a coarser mesh of k-points may change the gradient by up to a quarter, or by 0.04 × 10²¹ V/m² where it is small."]}, "run_times": {"this_property": ["r²SCAN single point with electric field gradients, 2 runs (5 atoms): 33 s (1,728 k-points) and 53 s (3,456 k-points) on 4 vCPUs (AMD EPYC)."]}}